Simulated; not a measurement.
{"formula": "NbNiSe2", "space_group": "P2_1/c", "property": "relaxed structure and formation energy", "method": {"name": "r²SCAN+rVV10", "program": "dft", "known_error": "On layered crystals in our tests, it missed measured formation enthalpies by 0.08 eV per atom and volumes by 1.9% on average. Its competing phases and elements may have used any of our builds. Put on one zero, their energies agreed within 0.13 meV per atom in nine of ten, but about one magnetic run in fifty ended in another state."}, "notes": ["A learned potential took the relaxation's first steps, and DFT finished it. No distortion of lower symmetry was looked for, except any that an order of spins or orbitals brings, so the crystal may be unstable against one.", "The hull is built from a list of measured and predicted phases of these elements, in the same method. Most of those were relaxed by a learned potential and then loosely by DFT, which in a few left the potential's cell as it was.", "In our tests the cohesive energies of 22 transition metals missed by 0.4 eV per atom on average, and a compound carries its elements' errors in proportion.", "The states at the Fermi level are averaged over about 0.1 eV.", "A label such as Se1 counts that element's sites, in the structure's order.", "The formation energy is relative to ferromagnetic fcc Ni, bcc Nb and trigonal Se.", "Our list of phases has no other structure of this formula, so none was compared."], "values": {"formation_energy_eV_per_atom": -0.723, "energy_above_hull_meV_per_atom": 64, "cohesive_energy_eV_per_atom": 4.99, "band_gap_eV": 0.0, "states_at_fermi_level_per_eV_per_atom": 0.29, "unenhanced_sommerfeld_coefficient_mJ_per_K2_per_mol_of_atoms": 0.67, "density_g_per_cm3": 6.63, "volume_Å3_per_atom": 19.38, "magnetic_order": "none", "dimensions_of_bonding": 2, "is_polar": false, "nearest_neighbours_Å": {"Ni–Se": 2.37, "Nb–Se": 2.58}, "neighbours": {"Ni": "4 Se at 2.37 to 2.44 Å, 1 Ni at 2.45 Å and 4 Nb at 2.64 to 2.83 Å [NiSe₄ tetrahedron, angles 95 to 119°]", "Nb": "5 Se at 2.58 to 2.84 Å, 4 Ni at 2.64 to 2.83 Å and 3 Nb (1 at 3.04 and 2 at 3.16 Å) [1 more Se at 3.43 Å]", "Se1": "2 Ni at 2.41 and 2.44 Å and 3 Nb (1 at 2.58, 1 at 2.62 and 1 at 2.84 Å)", "Se2": "2 Ni at 2.37 and 2.39 Å and 2 Nb at 2.60 and 2.67 Å"}, "lowest_mixture_of_other_formulas": [{"formula": "NiNb4Se8", "space_group": "P6_3/mmc", "share_of_atoms": 0.812, "formation_energy_eV_per_atom": -0.969, "structure_is_from": "the Materials Project"}, {"formula": "Ni", "share_of_atoms": 0.188}], "energy_above_that_mixture_meV_per_atom": 64}, "structure": {"cell": {"a": 7.62, "b": 6.06, "c": 7.704, "beta": 119.35}, "sites": [["Ni", "4e", 0.1317, 0.1414, 0.0632], ["Nb", "4e", 0.0228, 0.5187, 0.8153], ["Se", "4e", 0.216, 0.7482, 0.6342], ["Se", "4e", 0.317, 0.2448, 0.9034]], "relaxed_in": "r²SCAN+rVV10", "before_relaxation": {"source": "a calculated one from the Alexandria database", "space_group": "P2_1/c", "cell": {"a": 8.116, "b": 6.124, "c": 7.802, "beta": 118.64}, "sites": [["Ni", "4e", 0.1229, 0.1422, 0.0602], ["Nb", "4e", 0.0225, 0.52, 0.8158], ["Se", "4e", 0.2036, 0.7496, 0.6333], ["Se", "4e", 0.2975, 0.2449, 0.8977]]}}, "notes_on_the_results": {"notes": ["Through its 4 Se, Ni shares edges with 1 Ni and 4 Nb, and corners with 2 Ni (Ni–Se–Ni 118°) and 2 Nb. Through its 5 Se, Nb shares edges with 4 Ni and 3 Nb, and corners with 2 Ni and 2 Nb (Nb–Se–Nb 123°).", "The strongest bonds, judged by their lengths, form layers, and the shortest contact between those is Se–Se at 3.60 Å.", "No lower state came from starting with parallel or opposed spins.", "It has no gap, as the valence and conduction bands overlap, by at least 0.26 eV."]}, "run_times": {"relaxation_and_ground_state": ["The learned potential PET-OMat, first guess at the structure, which DFT may not use (16 atoms): 13 s on 4 vCPUs (AMD EPYC).", "r²SCAN+rVV10 single point, 17 runs: from 8 s (16 atoms, 120 k-points, light settings) to 53 s (16 atoms, 120 k-points, spin-polarised, light settings) on 16 vCPUs, summing to 6.0 min.", "r²SCAN+rVV10 relaxation, 2 runs (16 atoms): 21 s (300 k-points, 2 steps) and 31 s (120 k-points, 8 steps) on 16 vCPUs (AMD EPYC).", "r²SCAN+rVV10 single point with band energies, 3 runs (16 atoms, 150 k-points): from 12 s (bands at 17 k-points) to 19 s (bands at 241 k-points) on 16 vCPUs (AMD EPYC), summing to 49 s.", "Together these used 2.1 vCPU-hours."]}}